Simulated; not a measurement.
{"formula": "CaIrO4", "space_group": "P2_1", "property": "dielectric response", "method": {"name": "PBEsol+U (U = 2.5 eV on Ir) perturbation theory, at 0 K", "program": "dft", "known_error": "In our tests of PBEsol on magnetic insulators, nearly all with a U, the electronic permittivity was typically 17% above the measured one (17 crystals, whose mean errors ran from 5 to 40%), and the static one typically 15% off, mostly too high, and at worst by about 43% (19, many measured at room temperature), but no tested crystal had a moment on a 4d or 5d metal."}, "notes": ["HSE06, or a U, can also open a gap in a crystal that is really a metal, and an insulator's response then doesn't apply to it.", "The remaining notes are on the crystal's structure and ground state.", "Without a U, r²SCAN can turn an insulating oxide or halide with moments into a metal.", "The magnetic orders were compared without spin–orbit coupling, which is strong on Ir, and can change which is lowest.", "r²SCAN can give a metal moments that are too large, or that the real one lacks, and can choose the wrong order."], "caution": "Some of these results are doubtful; see the notes after them.", "structure": {"cell": {"a": 5.324, "b": 4.898, "c": 5.753, "beta": 101.96}, "sites": [["Ca", "2a", 0.2466, 0, 0.0677], ["Ir", "2a", 0.2475, 0.5602, 0.5005], ["O", "2a", 0.0219, 0.87, 0.382], ["O", "2a", 0.1437, 0.4235, 0.191], ["O", "2a", 0.3536, 0.7079, 0.8014], ["O", "2a", 0.4805, 0.2564, 0.616]], "relaxed_in": "r²SCAN", "starting_structure": "a calculated one from the Alexandria database"}, "values": {"static_permittivity": null, "electronic_permittivity": null, "ionic_permittivity": null, "refractive_index": null, "principal_refractive_indices": null, "birefringence": null, "reflectance_below_the_gap": null, "electronic_polarisability_Å3_per_formula_unit": null, "static_permittivity_tensor": null, "electronic_permittivity_tensor": null, "born_charges_e": null, "infrared_active_frequencies_cm-1": null, "permittivity_that_each_adds": null, "other_optical_frequencies_cm-1": null, "highest_polar_longitudinal_frequency_cm-1": null}, "ground_state": {"method": "r²SCAN", "program": "dft", "energy_above_hull_meV_per_atom": 55, "magnetic_order": "antiferromagnetic"}, "notes_on_the_results": {"notes": ["No permittivity is given. In r²SCAN the gap is under 0.3 eV, so the crystal was relaxed again in PBEsol+U, with a U of 2.5 eV on Ir. These results are for that crystal, and the structure that is given is the one from which it began. The new cell is 1.5% smaller. In PBEsol+U the crystal has no gap, so it screens a steady field completely.", "The crystal has no gap in r²SCAN, and a separate run found one of 1.07 eV in HSE06. That gap is without spin–orbit coupling, which could narrow or close it.", "The remaining notes are on the crystal's structure and ground state.", "The crystal's relaxation began in space group P2_1/c with 12 atoms in the primitive cell, and didn't keep that symmetry.", "The pattern of the opposed spins is in doubt, since the order that was lowest in rougher runs seems to lack a change of structure by which the ground state gained."]}, "run_times": {"this_property": ["PBEsol+U single point, 12 runs (24 atoms, spin-polarised): from 18 s (18 k-points, light settings) to 41 s (32 k-points) on 4 vCPUs (AMD EPYC), summing to 5.6 min.", "PBEsol+U single point, 2 runs (spin-polarised): 35 s (12 atoms, 560 k-points) and 80 s (24 atoms, 280 k-points) on 16 vCPUs (AMD EPYC).", "PBEsol+U search for the lowest filling of the orbitals, 2 runs (24 atoms, 12 k-points, spin-polarised, light settings): 19 to 40 s each on 4 vCPUs (AMD EPYC).", "PBEsol+U relaxation (24 atoms, 144 k-points, spin-polarised, 7 steps): 1.8 min on 16 vCPUs (AMD EPYC).", "PBEsol+U single point with band energies (12 atoms, 560 k-points, bands at 754 k-points, spin-polarised): 63 s on 16 vCPUs (AMD EPYC).", "Together these used 1.7 vCPU-hours."]}}